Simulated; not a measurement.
{"formula": "ZnTa2O6", "space_group": "P4_2/mnm", "property": "phonon spectrum", "method": {"name": "harmonic phonons by finite displacements in r²SCAN", "program": "The DFT code for the forces and phonopy 4.13 for the interpolation, with our own scripts for the force constants and sums", "known_error": "In our tests of r²SCAN on insulators without moments, the highest optical frequency at Γ, without any longitudinal shift, was typically 1.3% from the measured one (91 crystals) and the entropy at 298 K 1.2% (62), with nine in ten within about 6 and 4%, but one soft polar mode was 30% too low."}, "notes": ["The force constants are from frozen waves at 8 distinct wavevectors, on a superlattice that is at least 13 Å across.", "The LO–TO splitting is from Born charges and ε∞ found by perturbation theory with r²SCAN.", "The sums over the modes are given whether or not the crystal survives to each temperature, and leave out anharmonicity and thermal expansion.", "An instability between the calculated wavevectors could be missed, as could a weak one to a uniform strain.", "The Debye temperature is that of a Debye spectrum with the same mean frequency, and can lie far from the usual one, which rests on the sound waves.", "The dispersion's lines are in the reciprocal axes of the conventional cell, and run from Γ up to the wave that doubles the primitive cell. A point with * is interpolated, which is least sure for the lowest branches, and can make a real mode imaginary. At ζ = 0 the longitudinal modes have their shift for that direction.", "The values leave out spin–orbit coupling.", "The remaining notes are on the crystal's structure and ground state.", "In a wide-gap oxide of Ti, V, Nb, Ta, Mo or W, the gap in r²SCAN is typically 0 to 15% below the measured edge of absorption, by our tests."], "structure": {"cell": {"a": 4.739, "c": 9.188}, "sites": [["Zn", "2a", 0, 0, 0], ["Ta", "4e", 0, 0, 0.332], ["O", "4f", 0.3109, 0.3109, 0], ["O", "8j", 0.2957, 0.2957, 0.323]], "relaxed_in": "r²SCAN", "starting_structure": "a calculated one from the Materials Cloud three-dimensional crystals database, as copied in the data set Massive Atomic Diversity"}, "values": {"has_imaginary_modes": false, "highest_frequency_cm-1": 890, "optical_frequencies_at_gamma_cm-1": [28, 28, 95, 95, 108, 132, 156, 156, 168, 168, 195, 204, 204, 209, 210, 223, 224, 224, 229, 231, 231, 240, 264, 307, 307, 323, 380, 380, 403, 409, 422, 422, 431, 445, 445, 451, 504, 504, 513, 547, 563, 563, 567, 567, 626, 640, 678, 678, 703, 866, 890], "frequencies_at_zone_boundary_cm-1": {"M": [24, 24, 56, 56, 85, 85, 90, 90, 128, 128, 165, 165, 179, 179, 219, 219, 233, 233, 243, 243, 263, 263, 294, 294, 305, 305, 323, 323, 326, 326, 352, 352, 375, 375, 423, 423, 435, 435, 456, 456, 500, 500, 522, 522, 565, 565, 566, 566, 673, 673, 823, 823, 838, 838], "Z": [30, 30, 48, 48, 87, 87, 115, 115, 146, 146, 152, 152, 163, 163, 166, 166, 212, 212, 220, 220, 231, 231, 256, 256, 282, 282, 307, 307, 380, 380, 420, 420, 421, 421, 431, 431, 454, 454, 497, 497, 514, 514, 557, 557, 573, 573, 633, 633, 678, 678, 706, 706, 885, 885], "A": [30, 30, 61, 61, 87, 87, 126, 126, 132, 132, 161, 161, 170, 170, 178, 178, 243, 243, 244, 244, 254, 254, 293, 293, 305, 305, 323, 323, 345, 345, 382, 382, 393, 393, 403, 403, 404, 404, 488, 488, 498, 498, 499, 499, 558, 558, 575, 575, 673, 673, 827, 827, 834, 834], "X": [52, 52, 103, 103, 107, 107, 115, 115, 124, 124, 136, 136, 169, 169, 218, 218, 221, 221, 249, 249, 253, 253, 258, 258, 298, 298, 304, 304, 359, 359, 374, 374, 392, 392, 402, 402, 443, 443, 462, 462, 526, 526, 565, 565, 598, 598, 624, 624, 657, 657, 812, 812, 842, 842], "R": [63, 63, 82, 82, 108, 108, 118, 118, 132, 132, 145, 145, 185, 185, 200, 200, 217, 217, 228, 228, 245, 245, 272, 272, 273, 273, 320, 320, 366, 366, 376, 376, 396, 396, 398, 398, 439, 439, 497, 497, 503, 503, 566, 566, 592, 592, 626, 626, 657, 657, 818, 818, 834, 834]}, "dispersion_cm-1": {"(ζ, 0, 0)": {"ζ = 0": [0, 0, 0, 28, 28, 95, 96, 108, 132, 156, 162, 168, 168, 195, 204, 209, 210, 222, 223, 224, 229, 231, 231, 240, 264, 306, 307, 323, 356, 380, 380, 403, 409, 422, 428, 431, 445, 445, 451, 504, 513, 546, 547, 563, 567, 567, 626, 640, 678, 678, 703, 797, 866, 890], "ζ = 1/4*": [46, 47, 61, 75, 93, 94, 99, 108, 140, 142, 151, 151, 155, 199, 206, 213, 217, 221, 228, 233, 234, 236, 250, 274, 288, 289, 304, 307, 363, 364, 365, 401, 404, 412, 416, 418, 438, 454, 454, 468, 532, 539, 540, 560, 575, 593, 622, 637, 667, 668, 748, 806, 853, 877], "ζ = 1/2": [52, 52, 103, 103, 107, 107, 115, 115, 124, 124, 136, 136, 169, 169, 218, 218, 221, 221, 249, 249, 253, 253, 258, 258, 298, 298, 304, 304, 359, 359, 374, 374, 392, 392, 402, 402, 443, 443, 462, 462, 526, 526, 565, 565, 598, 598, 624, 624, 657, 657, 812, 812, 842, 842]}, "(ζ, ζ, 0)": {"ζ = 0": [0, 0, 0, 28, 28, 95, 96, 108, 132, 156, 162, 168, 168, 195, 204, 209, 210, 222, 223, 224, 229, 231, 231, 240, 264, 306, 307, 323, 356, 380, 380, 403, 409, 422, 428, 431, 445, 445, 451, 504, 513, 546, 547, 563, 567, 567, 626, 640, 678, 678, 703, 797, 866, 890], "ζ = 1/4": [26, 47, 51, 71, 91, 107, 113, 117, 121, 144, 148, 150, 166, 173, 216, 220, 225, 225, 232, 238, 250, 260, 261, 277, 285, 290, 301, 307, 343, 353, 359, 394, 398, 401, 407, 414, 437, 449, 460, 489, 513, 515, 534, 563, 566, 584, 608, 617, 656, 676, 779, 820, 843, 863], "ζ = 1/2": [24, 24, 56, 56, 85, 85, 90, 90, 128, 128, 165, 165, 179, 179, 219, 219, 233, 233, 243, 243, 263, 263, 294, 294, 305, 305, 323, 323, 326, 326, 352, 352, 375, 375, 423, 423, 435, 435, 456, 456, 500, 500, 522, 522, 565, 565, 566, 566, 673, 673, 823, 823, 838, 838]}, "(0, 0, ζ)": {"ζ = 0": [0, 0, 0, 28, 28, 95, 95, 108, 132, 156, 156, 168, 168, 195, 204, 204, 210, 217, 223, 224, 224, 229, 231, 231, 240, 307, 307, 323, 380, 380, 403, 409, 422, 422, 431, 445, 445, 451, 504, 504, 513, 514, 563, 563, 567, 567, 626, 640, 678, 678, 703, 708, 881, 890], "ζ = 1/4*": [24, 24, 35, 35, 62, 92, 92, 119, 137, 151, 151, 165, 165, 175, 180, 196, 211, 211, 219, 219, 232, 232, 246, 248, 251, 307, 307, 310, 380, 380, 409, 416, 421, 421, 428, 445, 450, 450, 501, 501, 514, 515, 559, 559, 571, 571, 628, 638, 678, 678, 704, 708, 882, 889], "ζ = 1/2": [30, 30, 48, 48, 87, 87, 115, 115, 146, 146, 152, 152, 163, 163, 166, 166, 212, 212, 220, 220, 231, 231, 256, 256, 282, 282, 307, 307, 380, 380, 420, 420, 421, 421, 431, 431, 454, 454, 497, 497, 514, 514, 557, 557, 573, 573, 633, 633, 678, 678, 706, 706, 885, 885]}}, "density_of_states": {"bin_width_cm-1": 50, "percent_of_modes": [2, 8, 9, 7, 11, 9, 5, 8, 8, 5, 5, 6, 3, 4, 0, 1, 4, 2]}, "mean_frequency_cm-1": 355, "mean_frequency_by_element_cm-1": {"Zn": 159, "Ta": 166, "O": 451}, "debye_temperature_of_the_mean_frequency_K": 682, "widest_gap_cm-1": 25, "branch_groups": [{"branches": 48, "range_cm-1": [0, 640], "kinetic_energy_percent": {"O": 63, "Ta": 25, "Zn": 12}}, {"branches": 2, "range_cm-1": [654, 678], "kinetic_energy_percent": {"O": 98}}, {"branches": 4, "range_cm-1": [703, 890], "kinetic_energy_percent": {"O": 98}}], "zero_point_energy_meV_per_atom": 66.1, "vibrational_free_energy_meV_per_atom": {"50 K": 66, "100 K": 64, "200 K": 54, "298 K": 36, "600 K": -54, "1000 K": -228}, "vibrational_entropy_J_per_K_mol_atoms": {"50 K": 1.8, "100 K": 5.7, "200 K": 13.8, "298 K": 20.6, "600 K": 35.6, "1000 K": 47.7}, "isochoric_heat_capacity_J_per_K_mol_atoms": {"50 K": 3.4, "100 K": 8.2, "200 K": 15.3, "298 K": 19.1, "600 K": 23.1, "1000 K": 24.2}, "isochoric_specific_heat_at_298_K_J_per_g_K": 0.328, "mean_on_site_force_constant_N_per_m": {"Zn": 115, "Ta": 450, "O": 226}, "rms_displacement_along_one_axis_at_298_K_Å": {"Zn": 0.086, "Ta": 0.077, "O": 0.076}, "rms_displacement_along_one_axis_at_0_K_Å": {"Zn": 0.044, "Ta": 0.03, "O": 0.054}, "rms_displacement_by_axis_at_298_K_Å": {"Zn": {"c": 0.069, "perpendicular to c": 0.093}, "Ta": {"c": 0.064, "perpendicular to c": 0.083}, "O": {"c": 0.072, "perpendicular to c": 0.079}}}, "ground_state": {"method": "r²SCAN", "program": "dft", "energy_above_hull_meV_per_atom": 7, "magnetic_order": "none"}, "notes_on_the_results": {"notes": ["The optical frequencies at Γ are without the shift of the longitudinal modes, which takes none above the highest.", "The zone's boundary is listed only where a wave doubles the cell. The softest mode there has 99% of its kinetic energy on Ta, and moves the atoms mostly perpendicular to c. Ta moves furthest.", "The remaining notes are on the crystal's structure and ground state.", "The crystal lies 7 meV per atom above another structure of this formula, a measured one (COD 2002311) in space group Pbcn."]}, "run_times": {"this_property": ["r²SCAN single point, 11 runs (18 atoms, 64 k-points): 12 to 26 s each on 4 vCPUs (AMD EPYC), summing to 4.4 min.", "r²SCAN single point, 49 runs: from 12 s (36 atoms, 32 k-points) to 42 s (72 atoms, 16 k-points) on 16 vCPUs, summing to 19 min.", "r²SCAN DFPT permittivity and Born charges with their ground state (18 atoms, 75 k-points, further k-points of its own for the field's response): 8 s on 16 vCPUs (AMD EPYC).", "phonopy, phonon spectrum and thermal properties from given force constants (18 atoms): 6 s on 4 vCPUs (Intel Xeon).", "phonopy, phonon density of states from given force constants (18 atoms): 2 s on 4 vCPUs (AMD EPYC).", "phonopy, phonon dispersion from given force constants (18 atoms): 2 s on 4 vCPUs (AMD EPYC).", "Together these used 5.4 vCPU-hours."]}}